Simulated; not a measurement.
{"formula": "YIn2SnSe4", "space_group": "P2/m", "property": "plasma frequency and Fermi velocity", "method": {"name": "r²SCAN+rVV10", "program": "The DFT code and BoltzTraP2 26.3.1", "known_error": "In our tests on 28 metals, its plasma frequencies missed the measured ones by 13% in the median and were mostly too high, most of all in the magnets Fe and FeSn, at 1.7 and 2.6 times the measured."}, "notes": ["BoltzTraP2 interpolated the bands from 708 irreducible k-points. The sums over the Fermi surface are at 300 K, without spin–orbit coupling. The plasma frequency is Drude's, unscreened. All electrons are taken to have one mean free path λ, which isn't calculated. Correlations that make electrons heavier are left out."], "values": {"plasma_frequency_eV": 2.5, "rms_fermi_velocity_1e5_m_per_s": 4.59, "resistivity_times_mean_free_path_1e-16_ohm_m2": 39.7, "lowest_plasma_frequency_eV": 1.35, "highest_plasma_frequency_eV": 3.01, "resistivity_times_mean_free_path_along_best_axis_1e-16_ohm_m2": 28.8, "resistivity_times_mean_free_path_along_worst_axis_1e-16_ohm_m2": 109}, "structure": {"cell": {"a": 7.409, "b": 4.096, "c": 7.469, "beta": 108.43}, "sites": [["Y", "1a", 0, 0, 0], ["In", "1f", 0, 0.5, 0.5], ["In", "1g", 0.5, 0, 0.5], ["Sn", "1e", 0.5, 0.5, 0], ["Se", "2m", 0.2365, 0, 0.7578], ["Se", "2n", 0.2282, 0.5, 0.227]], "relaxed_in": "r²SCAN+rVV10", "starting_structure": "a calculated one from the Alexandria database"}, "ground_state": {"method": "r²SCAN+rVV10", "program": "dft", "energy_above_hull_meV_per_atom": 126, "magnetic_order": "none"}, "notes_on_the_results": {"notes": ["The plasma frequency is 3.01 eV along b, 2.81 at 2° from [101] and 1.35 at 3° from [10−1], with a root mean square of 2.50. On their own k-mesh, these sums have 0.31 states per eV and atom at the Fermi level.", "The resistivity times λ is 28.8 × 10⁻¹⁶ Ω m² along b, 31.6 along [101] and 109 along [10−1], with a harmonic mean of 39.7."]}, "run_times": {"this_property": ["r²SCAN+rVV10 single point with band energies, 5 runs (8 atoms, 240 k-points): from 8 s (bands at 100 k-points) to 15 s (bands at 320 k-points) on 16 vCPUs (AMD EPYC), summing to 61 s.", "BoltzTraP2, band interpolation and Boltzmann transport, 3 runs (8 atoms, 2 bands): from 4 s (100 irreducible k-points) to 6 s (275 irreducible k-points) on 4 vCPUs (AMD EPYC), summing to 15 s.", "Together these used 17 vCPU-minutes."]}}